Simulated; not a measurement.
{"formula": "TaV3Ga2", "space_group": "C2/m", "property": "plasma frequency and Fermi velocity", "method": {"name": "r²SCAN", "program": "The DFT code and BoltzTraP2 26.3.1", "known_error": "In our tests on 28 metals, its plasma frequencies missed the measured ones by 13% in the median and were mostly too high, most of all in the magnets Fe and FeSn, at 1.7 and 2.6 times the measured."}, "notes": ["BoltzTraP2 interpolated the bands from 2438 irreducible k-points. The sums over the Fermi surface are at 300 K, without spin–orbit coupling. The plasma frequency is Drude's, unscreened. All electrons are taken to have one mean free path λ, which isn't calculated. Correlations that make electrons heavier are left out."], "structure": {"cell": {"a": 12.621, "b": 4.252, "c": 8.797, "beta": 132.26}, "sites": [["Ta", "4i", 0.0884, 0, 0.4624], ["V", "4i", 0.0788, 0, 0.9395], ["V", "4i", 0.2607, 0, 0.8689], ["V", "4i", 0.4246, 0, 0.7992], ["Ga", "4i", 0.2277, 0, 0.3293], ["Ga", "4i", 0.3986, 0, 0.2587]], "relaxed_in": "r²SCAN", "starting_structure": "a calculated one from the Alexandria database"}, "values": {"plasma_frequency_eV": 2.25, "rms_fermi_velocity_1e5_m_per_s": 2.35, "resistivity_times_mean_free_path_1e-16_ohm_m2": 24.6, "lowest_plasma_frequency_eV": 2.13, "highest_plasma_frequency_eV": 2.35, "resistivity_times_mean_free_path_along_best_axis_1e-16_ohm_m2": 23.1, "resistivity_times_mean_free_path_along_worst_axis_1e-16_ohm_m2": 26.3}, "ground_state": {"method": "r²SCAN", "program": "dft", "energy_above_hull_meV_per_atom": 129, "magnetic_order": "none"}, "notes_on_the_results": {"notes": ["The plasma frequency is 2.35 eV at 18° from a, 2.27 along b and 2.13 at 18° from the normal to the ab plane, with a root mean square of 2.25. On their own k-mesh, these sums have 0.51 states per eV and atom at the Fermi level.", "The resistivity times λ is 23.1 × 10⁻¹⁶ Ω m² along b, 24.7 at 20° from c and 26.3 at 20° from the normal to the bc plane, with a harmonic mean of 24.6."]}, "run_times": {"this_property": ["r²SCAN single point with band energies, 8 runs (12 atoms, 300 k-points): from 14 s (bands at 320 k-points) to 51 s (bands at 1,219 k-points) on 16 vCPUs, summing to 3.8 min.", "BoltzTraP2, band interpolation and Boltzmann transport, 4 runs (12 atoms, 7 bands): from 4 s (119 irreducible k-points) to 26 s (2,438 irreducible k-points) on 4 vCPUs (Intel Xeon), summing to 39 s.", "Together these used 63 vCPU-minutes."]}}